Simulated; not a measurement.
{"formula": "TlZrS2Cl", "space_group": "P2_1/m", "property": "Bader charges", "method": {"name": "r²SCAN+rVV10, with Bader's analysis of the density", "program": "our DFT code", "known_error": "In our tests on over 100 crystals, our DFT code's and VASP's mean charges of an element differed by 0.01 e in the median, and by about 0.3 e at most, in perchlorates, where our DFT code's match a calculation with all the electrons."}, "notes": ["Sites are numbered by element in the order of the structure's list, and are given only where an element's atoms differ by 0.05 e or more.", "A Bader charge is not an oxidation state: in a salt it's usually smaller, and in an alloy it also counts how the atoms share the space.", "Our own script averages the atoms' charges, and gives any maximum of the density on a bond between two like atoms of a non-metal or metalloid to those atoms.", "The values leave out spin–orbit coupling.", "The remaining notes are on the crystal's structure and ground state.", "The gap in r²SCAN+rVV10 is typically 20 to 30% too narrow, by our tests."], "structure": {"cell": {"a": 8.353, "b": 3.716, "c": 8.803, "beta": 107.76}, "sites": [["Tl", "2e", 0.1986, 0.25, 0.2618], ["Zr", "2e", 0.6845, 0.25, 0.1467], ["S", "2e", 0.1239, 0.25, 0.8834], ["S", "2e", 0.5324, 0.25, 0.8421], ["Cl", "2e", 0.7876, 0.25, 0.4401]], "relaxed_in": "r²SCAN+rVV10", "starting_structure": "a calculated one from the Alexandria database"}, "values": {"mean_charges_e": {"Tl": 0.71, "Zr": 2.24, "S": -1.14, "Cl": -0.68}, "charges_of_unlike_sites_e": {"S1": -1.1, "S2": -1.17}, "mean_basin_volumes_Å3": {"Tl": 29.1, "Zr": 12.3, "S": 27.8, "Cl": 31.0}}, "ground_state": {"method": "r²SCAN+rVV10", "program": "our DFT code", "energy_above_hull_meV_per_atom": 5, "magnetic_order": "none"}, "run_times": {"this_property": ["Our DFT code, r²SCAN+rVV10 single point with Bader charges (10 atoms, 150 k-points): 13 s on 16 vCPUs (Intel Xeon)."]}}